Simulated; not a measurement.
{"formula": "Ag2HfF6", "space_group": "P4_2/mnm", "property": "orbital make-up of the electronic states", "method": {"name": "r²SCAN, with Löwdin's projections of the states", "program": "our DFT code", "known_error": "In our tests on 61 crystals, our DFT code and VASP agreed within 0.05 eV on a centre and 1 point on a share nine times in ten, but another choice of orbitals often changes a share by 10 to 60% of itself, and typically moves a centre by 0.1 eV, or by 0.3 for an early metal's d and 0.7 for a metal's p."}, "notes": ["Our DFT code projects the states on free atoms' orbitals, made orthogonal by Löwdin's method, and our own script averages over energy, so counts and shares are approximate.", "A shell's centre is the mean energy of the middle 80% of its filled states, over all its element's atoms, and its marks are the means around their 10% and 90% points. Its count includes its share of the bonds, so a formally empty shell has one too.", "What a shell has below the lowest energy that is counted, as in the 2s bands of N, O and F, is left out, so its count can be short.", "Energies are from the valence-band top, and states are counted down to −12 eV. A shell may have gaps between its marks, so its centre is a mean and needn't be a level. Weight in a distant band can pull a mark far out, and the centre too.", "The shares of the highest filled and the lowest empty state are means over any states that are degenerate with them. Those within 0.3 eV can differ, since a flatter band nearby can outweigh that state.", "These states are calculated without spin–orbit coupling, which would split Hf 5d.", "The remaining notes are on the crystal's structure and ground state.", "r²SCAN puts Cu's and Ag's filled d levels too high, so such a compound's gap is typically 1 to 2 eV too narrow, and can close."], "caution": "Some of these results are doubtful; see the notes after them.", "structure": {"cell": {"a": 5.301, "c": 10.68}, "sites": [["Ag", "4e", 0, 0, 0.3373], ["Hf", "2a", 0, 0, 0], ["F", "4f", 0.267, 0.267, 0], ["F", "8j", 0.3164, 0.3164, 0.3631]], "relaxed_in": "r²SCAN", "starting_structure": "a calculated one from the Alexandria database"}, "values": {"filled_shells": {"Ag 4d": {"electrons_per_atom": 10.0, "centre_eV": -0.71, "lower_mark_eV": -2.0, "upper_mark_eV": -0.2}, "Hf 5d": {"electrons_per_atom": 1.4, "centre_eV": -5.15, "lower_mark_eV": -5.7, "upper_mark_eV": -3.8}, "F 2p": {"electrons_per_atom": 5.6, "centre_eV": -4.21, "lower_mark_eV": -5.5, "upper_mark_eV": -3.0}}, "shares_within_0.3_eV_of_the_valence_band_top_percent": {"Ag 4d": 84, "F 2p": 14, "Hf 5d": 1, "the rest": 1}, "shares_within_0.3_eV_of_the_conduction_band_bottom_percent": {"F 2p": 3, "the rest": 97}, "shares_of_the_highest_filled_state_percent": {"Ag 4d": 85, "F 2p": 15, "the rest": 1}, "shares_of_the_lowest_empty_state_percent": {"F 2p": 2, "the rest": 98}}, "ground_state": {"method": "r²SCAN", "program": "our DFT code", "energy_above_hull_meV_per_atom": 49, "magnetic_order": "none"}, "notes_on_the_results": {"notes": ["The rest of the states lies in shells that aren't named, such as most elements' outer s, or in no orbital, as between the atoms. At the conduction-band bottom it is so large that the named shells are a poor description. Most metals' empty p shells aren't projected on, so their neighbours' counts and shares take in part of that weight.", "The remaining notes are on the crystal's structure and ground state.", "The crystal lies 49 meV per atom above another structure of this formula, one built by analogy with a form of K₂HfF₆, in space group C2/c."]}, "run_times": {"this_property": ["Our DFT code, r²SCAN single point with density of states (18 atoms, 75 k-points, 726-point k-mesh for the density of states): 21 s on 16 vCPUs (AMD EPYC)."]}}